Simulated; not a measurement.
{"formula": "ScCrO3", "space_group": "Pnma", "property": "lattice thermal conductivity", "of": {"temperature_K": 600}, "method": {"name": "the phonons' Boltzmann equation with three-phonon, four-phonon and isotope scattering but none by spins, and wave-like tunnelling between branches, on forces from r²SCAN+U", "program": "The DFT code, phono3py 4.13 and FourPhonon 1.3, with our own scripts for the force constants", "known_error": "In our test of r²SCAN near 300 K on 7 crystals with such strongly damped phonons, it was typically a factor of 1.4 from the measured value, and mostly too low. None of those was a metal or a magnet, or held hydrogen."}, "notes": ["The crystal is taken as perfectly ordered, and any mixing of its elements on one kind of site, as in a solid solution, would usually lower the conductivity, and greatly if their masses differ widely.", "The conductivity is a mean over directions, for the perfect lattice as it is at 0 K, whether or not that survives to this temperature.", "The force constants were fitted to the forces in 70 randomly displaced supercells, with Born charges found by perturbation theory with PBEsol+U, on the crystal as relaxed in that, with a U of 2.8 eV on Cr.", "The forces are those of the antiferromagnetic state that was calculated, at 0 K. Heat that the spins carry is left out, and so is their scattering of phonons. That scattering would lower the lattice's part, above all where the spins are disordered. In our test at 300 K, MnF₂, MnO and MnTe, and NiO and Fe₂O₃ with a U, came out at 0.7 to 1.4 times their measured conductivities, but Cr₂O₃ at 3.4 times.", "The strongest bonds set the cubic forces' share, which says little of a loosely held atom.", "The carriers' medians are weighted by the heat that each mode carries, and that of the free path needn't be the product of the other two. These medians follow whichever modes still carry the heat, so more scattering can raise them.", "Branches are counted from the lowest at each wavevector.", "The phonons' mesh has 315 wavevectors, and a listed mode's share of the heat is that of all its equivalent wavevectors together. The modes nearest Γ also stand for the longer waves that the mesh misses, so their shares, and those of the lowest frequencies, depend on the mesh. The four-phonon rates are sampled at random, so the lifetime and share of a mode that is scattered mostly that way can be far off.", "Tunnelling between branches is in the conductivity, and is left out of the shares of the heat and of the medians.", "The grains' walls are taken to scatter every phonon. The values by axis within one grain have the bulk crystal's tunnelling.", "An element's sites are numbered in the order in which the structure lists them.", "The heat capacity and the diffusivity too are the vibrations' alone.", "Wavevectors q are in the reciprocal axes of the conventional cell.", "The remaining notes are on the crystal's structure and ground state.", "In our tests on oxides, the gap in r²SCAN with a U missed measured ones by 0.5 eV on average, and was about as often too wide as too narrow.", "r²SCAN+U can choose the wrong magnetic order, or give one to a crystal that really has none."], "caution": "Some of these results are doubtful; see the notes after them.", "values": {"conductivity_W_per_m_K": 3.3, "conductivity_by_axis_W_per_m_K": {"a": 3.7, "b": 3.2, "c": 2.9}, "isotopically_pure_conductivity_W_per_m_K": 3.3, "conductivity_in_100_nm_grains_W_per_m_K": 2.9, "conductivity_by_axis_within_one_100_nm_grain_W_per_m_K": {"a": 3.2, "b": 2.8, "c": 2.7}, "frequency_below_which_heat_is_carried_in_100_nm_grains_cm-1": {"50%": 115, "90%": 416}, "percent_of_heat_by_the_lowest_three_branches_in_100_nm_grains": 53, "lattice_thermal_diffusivity_mm2_per_s": 0.86, "isochoric_heat_capacity_MJ_per_m3_K": 3.82, "heat_carriers": {"median_free_path_nm": 7.1, "median_speed_km_per_s": 4.0, "median_lifetime_ps": 1.4, "percent_of_heat_capacity_that_carries_half_the_heat": 0.57}, "frequency_below_which_heat_is_carried_cm-1": {"50%": 100, "90%": 395}, "percent_of_heat_by_frequency_cm-1": {"0 to 50": 13, "50 to 100": 37, "100 to 150": 15, "150 to 200": 5, "200 to 250": 6, "250 to 300": 6, "300 to 350": 6, "350 to 400": 3, "400 to 450": 3, "450 to 500": 2, "over 500": 5}, "percent_of_heat_by_branch": {"1": 19, "2": 20, "3": 21, "4": 4, "5": 2, "6": 1, "7 to 60": 33}, "modes_that_carry_the_most_heat": [{"branch": 3, "at": "q = (1/7, 0, 0)", "equivalent_wavevectors": 2, "frequency_cm-1": 86, "speed_km_per_s": 9.5, "lifetime_ps": 7.1, "percent_of_heat": 7.1}, {"branch": 1, "at": "q = (0, 1/5, 0)", "equivalent_wavevectors": 2, "frequency_cm-1": 38, "speed_km_per_s": 4.2, "lifetime_ps": 20, "percent_of_heat": 4.0}, {"branch": 2, "at": "q = (1/7, 0, 1/9)", "equivalent_wavevectors": 4, "frequency_cm-1": 56, "speed_km_per_s": 4.8, "lifetime_ps": 9.5, "percent_of_heat": 3.9}, {"branch": 3, "at": "q = (1/7, 1/5, 0)", "equivalent_wavevectors": 4, "frequency_cm-1": 110, "speed_km_per_s": 8.1, "lifetime_ps": 3.0, "percent_of_heat": 3.7}, {"branch": 3, "at": "q = (0, 1/5, 0)", "equivalent_wavevectors": 2, "frequency_cm-1": 67, "speed_km_per_s": 6.9, "lifetime_ps": 5.7, "percent_of_heat": 3.1}, {"branch": 2, "at": "q = (1/7, 1/5, 1/9)", "equivalent_wavevectors": 8, "frequency_cm-1": 67, "speed_km_per_s": 4.4, "lifetime_ps": 3.9, "percent_of_heat": 2.4}, {"branch": 3, "at": "q = (0, 1/5, 1/9)", "equivalent_wavevectors": 4, "frequency_cm-1": 89, "speed_km_per_s": 7.1, "lifetime_ps": 2.6, "percent_of_heat": 2.4}, {"branch": 1, "at": "q = (0, 0, 1/9)", "equivalent_wavevectors": 2, "frequency_cm-1": 29, "speed_km_per_s": 3.8, "lifetime_ps": 18, "percent_of_heat": 2.3}], "heat_capacity_weighted_anharmonic_linewidth_percent_of_frequency": 5.0, "cubic_forces_at_classical_thermal_displacements_percent_of_harmonic": 19, "four_phonon_percent_of_heat_carrying_phonons_scattering": 22, "tunnelling_percent_of_conductivity": 29}, "structure": {"cell": {"a": 5.359, "b": 7.403, "c": 5.026}, "sites": [["Sc", "4c", 0.0718, 0.25, 0.4748], ["Cr", "4a", 0, 0, 0], ["O", "4c", 0.4395, 0.25, 0.6388], ["O", "8d", 0.1911, 0.5701, 0.6847]], "relaxed_in": "r²SCAN+U (U = 1 eV on Cr)", "starting_structure": "a calculated one from the Materials Project"}, "ground_state": {"method": "r²SCAN+U", "program": "dft", "energy_above_hull_meV_per_atom": 23, "magnetic_order": "antiferromagnetic"}, "notes_on_the_results": {"notes": ["The conductivity would be 25% higher without four-phonon scattering, and unchanged in the relaxation-time approximation.", "Our own correction for the longest sound waves, which phono3py's mesh samples poorly, gives 12% of the conductivity.", "Tunnelling isn't calculated again for the mean values without four-phonon scattering, with one isotope of each element and in grains, but is held at 0.95 W/(m K).", "By the fitted force constants, the lowest optical mode at Γ is 99 cm⁻¹, with 51% of its kinetic energy on O (50% on O2), 27% on Sc and 21% on Cr; and the lowest mode of the waves that double the cell, at q = (0, 0, 1/2), is 90 cm⁻¹, moving the atoms mostly along b, with 53% of its kinetic energy on O (49% on O2), 27% on Sc and 20% on Cr.", "At 600 K its phonons are strongly damped. Heat then also shifts their frequencies, which is left out, and can change the value by a third or more.", "A separate calculation of its harmonic spectrum, by frozen waves, found no imaginary mode at its own wavevectors."]}, "run_times": {"this_property": ["Drawing of randomly displaced supercells: 2 s on 4 vCPUs (Intel Xeon).", "r²SCAN+U single point, 74 runs (spin-polarised): from 16 s (60 atoms, 6 k-points) to 85 s (100 atoms, 2×2×2 k-mesh) on 16 vCPUs (AMD EPYC), summing to 44 min.", "PBEsol+U single point (20 atoms, 54 k-points, spin-polarised): 17 s on 4 vCPUs (AMD EPYC).", "PBEsol+U single point (20 atoms, 200 k-points, spin-polarised): 18 s on 16 vCPUs (AMD EPYC).", "PBEsol+U relaxation (20 atoms, 54 k-points, spin-polarised, 6 steps): 12 s on 16 vCPUs (AMD EPYC).", "PBEsol+U single point with band energies, 2 runs (20 atoms, 200 k-points, spin-polarised): 15 s (bands at 22 k-points) and 24 s (bands at 111 k-points) on 16 vCPUs (AMD EPYC).", "PBEsol+U DFPT permittivity and Born charges with their ground state (20 atoms, 72 k-points, 288-point k-mesh for the field's response in a reduced basis, spin-polarised): 4.3 min on 16 vCPUs (AMD EPYC).", "phono3py and FourPhonon, phonon Boltzmann transport with three-phonon scattering and randomly sampled four-phonon processes, after a fit of force constants to given forces (20 atoms, 315 three-phonon q-points): 4.9 min on 16 vCPUs (AMD EPYC).", "Together these used 15 vCPU-hours."]}}